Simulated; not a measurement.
{"formula": "HgNp(PO4)2", "space_group": "C2/m", "property": "orbital make-up of the electronic states", "method": {"name": "r²SCAN+U (U = 1 eV on Np), with Löwdin's projections of the states", "program": "dft", "known_error": "We haven't tested it with a U on an f shell, and without a U another choice of orbitals often changes a share by 10 to 60% of itself, and typically moves a centre by 0.1 eV, or by 0.3 for an early metal's d and 0.7 for a metal's p."}, "notes": ["The DFT code projects the states on free atoms' orbitals, made orthogonal by Löwdin's method, and our own script averages over energy, so counts and shares are approximate.", "A shell's centre is the mean energy of the middle 80% of its filled states, over all its element's atoms, and its marks are the means around their 10% and 90% points. Its count includes its share of the bonds, so a formally empty shell has one too.", "What a shell has below the lowest energy that is counted, as in the 2s bands of N, O and F, is left out, so its count can be short.", "Energies are from the valence-band top, and states are counted down to −12 eV, or −17 for Hg 5d. A shell may have gaps between its marks, so its centre is a mean and needn't be a level. Weight in a distant band can pull a mark far out, and the centre too.", "The U lowers the filled states of the shell that it acts on and raises the empty ones, so these figures depend on its size.", "In reality the 5f states of Np are much changed by spin–orbit coupling and by correlation, which are left out, so their figures are only a rough guide.", "The shares of the highest filled and the lowest empty state are means over any states that are degenerate with them. Those within 0.3 eV can differ, since a flatter band nearby can outweigh that state.", "The rest of the states lies in shells that aren't named, such as most elements' outer s, or in no orbital, as between the atoms. Most metals' empty p shells aren't projected on, so their neighbours' counts and shares take in part of that weight.", "The d shell of Np is wide enough to take in part of the neighbours' states, so its weight in the filled states can be too high.", "These states are calculated without spin–orbit coupling, which would split Hg 5d.", "The remaining notes are on the crystal's structure and ground state.", "The ground state's moments on neptunium are the spins alone, without the orbital moments that spin–orbit coupling brings. The real moments on neptunium, and their order, may be quite different, or they may vanish.", "r²SCAN+U can choose the wrong magnetic order, or give one to a crystal that really has none."], "caution": "The crystal's structure or ground state is in some doubt; see the notes after the results.", "structure": {"cell": {"a": 8.768, "b": 5.644, "c": 7.724, "beta": 100.39}, "sites": [["Hg", "2a", 0, 0, 0], ["Np", "2c", 0, 0, 0.5], ["P", "4i", 0.327, 0, 0.2678], ["O", "4i", 0.2256, 0, 0.4102], ["O", "4i", 0.2314, 0, 0.0799], ["O", "8j", 0.0698, 0.2771, 0.7098]], "relaxed_in": "r²SCAN+U (U = 1 eV on Np)", "starting_structure": "a calculated one from the Alexandria database"}, "values": {"filled_shells": {"Hg 5d": {"electrons_per_atom": 9.8, "centre_eV": -5.7, "lower_mark_eV": -7.1, "upper_mark_eV": -3.6}, "Np 6d": {"electrons_per_atom": 1.4, "centre_eV": -4.66, "lower_mark_eV": -7.8, "upper_mark_eV": -2.0}, "Np 5f": {"electrons_per_atom": 3.7, "centre_eV": -0.92, "lower_mark_eV": -3.7, "upper_mark_eV": -0.2}, "P 3p": {"electrons_per_atom": 1.0, "centre_eV": -5.67, "lower_mark_eV": -7.1, "upper_mark_eV": -3.4}, "O 2p": {"electrons_per_atom": 4.9, "centre_eV": -3.47, "lower_mark_eV": -7.0, "upper_mark_eV": -1.3}}, "shares_within_0.3_eV_of_the_valence_band_top_percent": {"Np 5f": 71, "O 2p": 27, "the rest": 1}, "shares_within_0.3_eV_of_the_conduction_band_bottom_percent": {"Np 5f": 89, "O 2p": 6, "P 3p": 1, "the rest": 5}, "shares_of_the_highest_filled_state_percent": {"Np 5f": 58, "O 2p": 41, "the rest": 1}, "shares_of_the_lowest_empty_state_percent": {"Np 5f": 89, "O 2p": 3, "P 3p": 2, "the rest": 6}, "other_spins_edge_below_the_valence_band_top_eV": 0.8, "other_spins_edge_above_the_conduction_band_bottom_eV": 0.56, "top_and_bottom_have_opposite_spins": false}, "ground_state": {"method": "r²SCAN+U", "program": "dft", "energy_above_hull_meV_per_atom": 0, "magnetic_order": "ferromagnetic", "kind_of_order_is_decided_in_this_method": false}, "notes_on_the_results": {"notes": ["The remaining notes are on the crystal's structure and ground state.", "The magnetic order is undecided, since the lowest states are too close to rank with confidence.", "The gap depends on the order: in r²SCAN+U and on the same k-points, another state, with opposed spins and no net moment, has a gap that is 0.23 eV wider.", "The electrons with a U may settle in several states, and this is the lowest that a search found in this cell."]}, "run_times": {"this_property": ["r²SCAN+U single point with density of states (12 atoms, 144 k-points, 1,152-point k-mesh for the density of states, spin-polarised): 93 s on 16 vCPUs (Intel Xeon)."]}}